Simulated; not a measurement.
{"formula": "Zr4Ga3Al", "space_group": "Pmm2", "property": "electric field gradients and quadrupole couplings", "method": {"name": "r²SCAN", "program": "dft", "known_error": "In our tests on 74 crystals, 83 quadrupole couplings of various elements lay typically 10% from the measured ones, and within 25% four times in five, though small ones can be far off."}, "notes": ["The gradients are for atoms at rest. Vzz is the tensor's principal value of largest size. A coupling is the size of eQVzz/h, for the isotope's tabulated quadrupole moment Q (Stone, IAEA, INDC(NDS)-0833, 2021). A site's number counts its element's sites in the structure's order."], "caution": "Some of these results are doubtful; see the notes after them.", "structure": {"cell": {"a": 3.842, "b": 3.943, "c": 10.267}, "sites": [["Zr", "1a", 0, 0, 0], ["Zr", "1b", 0, 0.5, 0.4978], ["Zr", "1c", 0.5, 0, 0.7108], ["Zr", "1d", 0.5, 0.5, 0.2129], ["Ga", "1a", 0, 0, 0.2761], ["Ga", "1b", 0, 0.5, 0.7736], ["Ga", "1c", 0.5, 0, 0.4361], ["Al", "1d", 0.5, 0.5, 0.9331]], "relaxed_in": "r²SCAN", "starting_structure": "a calculated one from the Alexandria database"}, "values": {"sites": {"Zr1": {"Vzz_1e21_V_per_m2": 1.82, "asymmetry": 0.17, "isotope": "91Zr", "quadrupole_coupling_size_MHz": 7.75, "highest_NQR_line_MHz": 2.31}, "Zr2": {"Vzz_1e21_V_per_m2": -1.71, "asymmetry": 0.99, "isotope": "91Zr", "quadrupole_coupling_size_MHz": 7.29, "highest_NQR_line_MHz": 1.93}, "Zr3": {"Vzz_1e21_V_per_m2": -2.2, "asymmetry": 0.4, "isotope": "91Zr", "quadrupole_coupling_size_MHz": 9.38, "highest_NQR_line_MHz": 2.73}, "Zr4": {"Vzz_1e21_V_per_m2": -2.12, "asymmetry": 0.88, "isotope": "91Zr", "quadrupole_coupling_size_MHz": 9.02, "highest_NQR_line_MHz": 2.43}, "Ga1": {"Vzz_1e21_V_per_m2": 2.56, "asymmetry": 0.98, "isotope": "69Ga", "quadrupole_coupling_size_MHz": 10.6, "highest_NQR_line_MHz": 6.07}, "Ga2": {"Vzz_1e21_V_per_m2": -1.04, "asymmetry": 0.94, "isotope": "69Ga", "quadrupole_coupling_size_MHz": 4.3, "highest_NQR_line_MHz": 2.45}, "Ga3": {"Vzz_1e21_V_per_m2": 2.32, "asymmetry": 0.8, "isotope": "69Ga", "quadrupole_coupling_size_MHz": 9.61, "highest_NQR_line_MHz": 5.29}, "Al": {"Vzz_1e21_V_per_m2": 0.88, "asymmetry": 0.17, "Vzz_axis": "along a", "isotope": "27Al", "quadrupole_coupling_size_MHz": 3.12, "highest_NQR_line_MHz": 0.93}}}, "ground_state": {"method": "r²SCAN", "program": "dft", "energy_above_hull_meV_per_atom": 13, "magnetic_order": "none"}, "notes_on_the_results": {"notes": ["By Löwdin's projections, Al's p orbital along the axis of Vzz holds 0.75 electrons, and the two across it 0.87 each on average. These counts move charge from anions to cations, so they compare only between sites with like neighbours, and to about 0.03 electron. In our tests an imbalance of under 0.2 electron followed the gradient poorly.", "At Zr1, Zr2, Zr3, Zr4, Ga1, Ga2 and Ga3, a coarser mesh of k-points may change the gradient by up to a quarter, or by 0.04 × 10²¹ V/m² where it is small.", "Where the asymmetry is near 1, Vzz's sign and axis say little."]}, "run_times": {"this_property": ["r²SCAN single point with electric field gradients, 2 runs (8 atoms): 16 s (1,152 k-points) and 26 s (2,496 k-points) on 16 vCPUs (AMD EPYC).", "r²SCAN single point (8 atoms, 616 k-points): 39 s on 4 vCPUs (AMD EPYC).", "Together these used 14 vCPU-minutes."]}}